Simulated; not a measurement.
{"formula": "Mn2SnS6", "space_group": "C2/m", "property": "lattice thermal conductivity", "of": {"temperature_K": 600}, "method": {"name": "the phonons' Boltzmann equation with three-phonon, four-phonon and isotope scattering but none by spins, and wave-like tunnelling between branches, on forces from r²SCAN+rVV10", "program": "The DFT code, phono3py 4.13 and FourPhonon 1.3, with our own scripts for the force constants", "known_error": "In our test of r²SCAN+rVV10 near 300 K on 14 crystals of layers or chains, and none of molecules, it was typically a factor of 1.4 from the measured value, and mostly too high. None of those was a metal or a magnet, or held hydrogen."}, "notes": ["The crystal is taken as perfectly ordered, and any mixing of its elements on one kind of site, as in a solid solution, would usually lower the conductivity, and greatly if their masses differ widely.", "The conductivity is a mean over directions, for the perfect lattice as it is at 0 K, whether or not that survives to this temperature.", "The force constants were fitted to the forces in 78 randomly displaced supercells, with Born charges found by perturbation theory with PBEsol+U, on the crystal as relaxed in that, with a U of 3.9 eV on Mn.", "Across weak bonds the value is the least sure: in three layered crystals, other random supercells moved it by 11 to 24%, and the ratio of the best direction to the worst by up to 37%.", "The forces are those of the antiferromagnetic state that was calculated, at 0 K. Heat that the spins carry is left out, and so is their scattering of phonons. That scattering would lower the lattice's part, above all where the spins are disordered. In our test at 300 K, MnF₂, MnO and MnTe, and NiO and Fe₂O₃ with a U, came out at 0.7 to 1.4 times their measured conductivities, but Cr₂O₃ at 3.4 times.", "The strongest bonds set the cubic forces' share, which says little of a loosely held atom.", "The carriers' medians are weighted by the heat that each mode carries, and that of the free path needn't be the product of the other two. These medians follow whichever modes still carry the heat, so more scattering can raise them.", "The carriers' speed along a direction is only its part that way, and the figures that name no direction are of the mean.", "Branches are counted from the lowest at each wavevector.", "The phonons' mesh has 1,050 wavevectors, and a listed mode's share of the heat is that of all its equivalent wavevectors together. The modes nearest Γ also stand for the longer waves that the mesh misses, so their shares, and those of the lowest frequencies, depend on the mesh.", "Tunnelling between branches is in the conductivity, and is left out of the shares of the heat and of the medians.", "An element's sites are numbered in the order in which the structure lists them.", "The heat capacity and the diffusivity too are the vibrations' alone.", "Wavevectors q are in the reciprocal axes of the conventional cell.", "The values leave out spin–orbit coupling.", "The remaining notes are on the crystal's structure and ground state.", "Without a U, the gap in r²SCAN+rVV10 of a compound with moments on an open d shell can be several times too narrow.", "r²SCAN+rVV10 can choose the wrong magnetic order, or give one to a crystal that really has none."], "caution": "The crystal's structure or ground state is in some doubt; see the notes after the results.", "structure": {"cell": {"a": 13.09, "b": 3.481, "c": 8.176, "beta": 105.53}, "sites": [["Mn", "4i", 0.3286, 0, 0.6633], ["Sn", "2a", 0, 0, 0], ["S", "4i", 0.1499, 0, 0.5193], ["S", "4i", 0.1981, 0, 0.1547], ["S", "4i", 0.5156, 0, 0.784]], "relaxed_in": "r²SCAN+rVV10", "starting_structure": "a calculated one from the Alexandria database"}, "values": {"conductivity_W_per_m_K": 6.6, "conductivity_by_axis_W_per_m_K": {"a": 2.5, "b": 11, "c": 4.5}, "principal_conductivities_W_per_m_K": [0.87, 7.9, 11], "isotopically_pure_conductivity_W_per_m_K": 6.6, "conductivity_in_100_nm_grains_W_per_m_K": 4.5, "conductivity_by_axis_within_one_100_nm_grain_W_per_m_K": {"a": 1.5, "b": 8.4, "c": 2.7}, "frequency_below_which_heat_is_carried_in_100_nm_grains_cm-1": {"50%": 82, "90%": 156}, "percent_of_heat_by_the_lowest_three_branches_in_100_nm_grains": 53, "lattice_thermal_diffusivity_mm2_per_s": 3.2, "isochoric_heat_capacity_MJ_per_m3_K": 2.02, "heat_carriers": {"median_free_path_nm": 30, "median_speed_km_per_s": 3.1, "median_lifetime_ps": 8.0, "percent_of_heat_capacity_that_carries_half_the_heat": 1.7}, "heat_carriers_along_the_best_direction": {"median_speed_km_per_s": 2.5, "median_lifetime_ps": 6.2, "percent_of_heat_capacity_that_carries_half_the_heat": 2.2}, "heat_carriers_along_the_worst_direction": {"median_speed_km_per_s": 1.5, "median_lifetime_ps": 29, "percent_of_heat_capacity_that_carries_half_the_heat": 0.12}, "frequency_below_which_heat_is_carried_cm-1": {"50%": 65, "90%": 144}, "percent_of_heat_by_frequency_cm-1": {"0 to 20": 8, "20 to 40": 20, "40 to 60": 20, "60 to 80": 13, "80 to 100": 10, "100 to 120": 11, "120 to 140": 8, "140 to 160": 5, "160 to 180": 2, "over 180": 4}, "percent_of_heat_by_branch": {"1": 13, "2": 21, "3": 29, "4": 14, "5": 8, "6": 6, "7 to 27": 10}, "modes_that_carry_the_most_heat": [{"branch": 3, "at": "q = (0, 0, 1/7)", "equivalent_wavevectors": 2, "frequency_cm-1": 32, "speed_km_per_s": 5.9, "lifetime_ps": 60, "percent_of_heat": 2.8}, {"branch": 3, "at": "q = (1/5, 1/15, 0)", "equivalent_wavevectors": 4, "frequency_cm-1": 44, "speed_km_per_s": 5.8, "lifetime_ps": 27, "percent_of_heat": 2.1}, {"branch": 3, "at": "q = (1/5, 0, 0)", "equivalent_wavevectors": 2, "frequency_cm-1": 24, "speed_km_per_s": 5.8, "lifetime_ps": 53, "percent_of_heat": 2.0}, {"branch": 1, "at": "q = (1/5, 0, −1/7)", "equivalent_wavevectors": 2, "frequency_cm-1": 12, "speed_km_per_s": 3.6, "lifetime_ps": 120, "percent_of_heat": 1.9}, {"branch": 2, "at": "q = (1/5, 0, 0)", "equivalent_wavevectors": 2, "frequency_cm-1": 14, "speed_km_per_s": 3.3, "lifetime_ps": 140, "percent_of_heat": 1.7}, {"branch": 3, "at": "q = (0, 1/15, 0)", "equivalent_wavevectors": 2, "frequency_cm-1": 38, "speed_km_per_s": 5.9, "lifetime_ps": 22, "percent_of_heat": 1.2}, {"branch": 3, "at": "q = (1/5, 1/15, −1/7)", "equivalent_wavevectors": 4, "frequency_cm-1": 42, "speed_km_per_s": 5.6, "lifetime_ps": 17, "percent_of_heat": 1.1}, {"branch": 2, "at": "q = (1/5, 1/15, −1/7)", "equivalent_wavevectors": 4, "frequency_cm-1": 25, "speed_km_per_s": 3.4, "lifetime_ps": 41, "percent_of_heat": 1.1}], "heat_capacity_weighted_anharmonic_linewidth_percent_of_frequency": 1.9, "cubic_forces_at_classical_thermal_displacements_percent_of_harmonic": 24, "four_phonon_percent_of_heat_carrying_phonons_scattering": 9, "tunnelling_percent_of_conductivity": 3}, "ground_state": {"method": "r²SCAN+rVV10", "program": "dft", "energy_above_hull_meV_per_atom": 28, "magnetic_order": "antiferromagnetic"}, "notes_on_the_results": {"notes": ["The direction of the lowest principal value lies 28° from a.", "The conductivity would be 11% higher without four-phonon scattering, and 5% lower in the relaxation-time approximation.", "Our own correction for the longest sound waves, which phono3py's mesh samples poorly, gives 9% of the conductivity.", "The grains' walls are taken to scatter every phonon. The conductivity in grains includes 0.19 W/(m K) of tunnelling, which was calculated again with the walls' scattering added to the modes' widths. The values by axis within one grain include tunnelling.", "By the fitted force constants, the lowest optical mode at Γ is 80 cm⁻¹, with 46% of its kinetic energy on Sn, 32% on S (15% on S1) and 21% on Mn; and the lowest mode of the waves that double the cell, at q = (1, 0, 1/2), is 25 cm⁻¹, with 44% of its kinetic energy on S (16% on S3 and 15% on S1), 30% on Sn and 27% on Mn. Under 40 cm⁻¹ the fit can be off by tens of cm⁻¹, and can hide a weak instability. A mode can be low because its atoms are heavy, so these shares needn't show which atom is held most loosely.", "A separate calculation of its harmonic spectrum, by frozen waves, found no imaginary mode at its own wavevectors.", "The remaining notes are on the crystal's structure and ground state.", "The crystal's relaxation moved far from the starting structure."]}, "run_times": {"this_property": ["Drawing of randomly displaced supercells: 2 s on 4 vCPUs (Intel Xeon).", "r²SCAN+rVV10 single point, 82 runs (spin-polarised): from 12 s (54 atoms, 4 k-points) to 2.1 min (90 atoms, 18 k-points) on 16 vCPUs, summing to 42 min.", "PBEsol+U single point, 12 runs (18 atoms, spin-polarised): from 9 s (24 k-points, light settings) to 25 s (40 k-points) on 4 vCPUs, summing to 3.3 min.", "PBEsol+U single point (18 atoms, 160 k-points, spin-polarised): 18 s on 16 vCPUs (AMD EPYC).", "PBEsol+U search for the lowest filling of the orbitals, 2 runs (18 atoms, 12 k-points, spin-polarised, light settings): 8 to 11 s each on 4 vCPUs.", "PBEsol+U relaxation, 2 runs (18 atoms, spin-polarised): 15 s (108 k-points, 2 steps) and 17 s (60 k-points, 8 steps) on 16 vCPUs (AMD EPYC).", "PBEsol+U single point with band energies, 3 runs (18 atoms, 108 k-points, spin-polarised): from 15 s (bands at 47 k-points) to 30 s (bands at 147 k-points) on 16 vCPUs (AMD EPYC), summing to 60 s.", "PBEsol+U DFPT permittivity and Born charges with their ground state (18 atoms, 108 k-points, further k-points of its own for the field's response, spin-polarised): 2.5 min on 16 vCPUs (AMD EPYC).", "phono3py and FourPhonon, phonon Boltzmann transport with three-phonon scattering and randomly sampled four-phonon processes, after a fit of force constants to given forces (9 atoms, 1,050 three-phonon q-points): 5.3 min on 16 vCPUs (AMD EPYC).", "Together these used 14 vCPU-hours."]}}